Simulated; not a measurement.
{"material": "anatase TiO₂ with 1 Mg for Ti and 2 F for O in 16 formula units, in the lowest arrangement found, stress-free", "wanted": "its permittivity, soft modes and gap, as a capacitor's dielectric", "series": ["anatase TiO₂ with 1 Mg for Ti in 16 formula units, made neutral, in the lowest arrangement found, stress-free: what makes it neutral changes", "anatase TiO₂ with n times 1 Mg for Ti and 2 F for O, in the lowest arrangement found, stress-free: the share changes", "anatase TiO₂ with 1 M for Ti and 2 F for O in 16 formula units, in the lowest arrangement found, stress-free: M changes"], "method": "Plane-wave PAW DFT in VASP 6.6.1 (a patched build, r10), at 0 K and without spin, in a neutral periodic cell, Ti₁₅MgO₃₀F₂. It has a cutoff of 600 eV, mostly the GW potentials, a correction for Pulay stress, and 4 k-points, moved a quarter of a step off Γ. The learned potential PET-MAD relaxed all 104 distinct arrangements of the added and missing atoms. It then searched for distortions from 222 shaken starts, and PBEsol relaxed its lowest 4 minima and went on from the lowest. The arrangements had two searches, of which the second and longer favoured symmetric ones, and replaced the first only if PBEsol put it 3 meV per formula unit lower. Each functional relaxed the atoms and the lattice itself, and went on downhill wherever a vibration at Γ was unstable, alone or with a strain, whose stiffness was taken from the learned potential. So only distortions with this cell's period were tried. Force constants are by central differences: along all 141 directions in PBEsol, and along the soft and polar ones (23 in r²SCAN+rVV10 and 23 in the LDA) in the others, with PBEsol's between the rest. Optical permittivities and Born charges are by perturbation theory, which VASP doesn't have for meta-GGAs. So each permittivity that is labelled r²SCAN+rVV10 has that functional's structure and forces, but PBEsol's optical part and Born charges on that structure. For fields of 1 MV/cm, the atoms are relaxed at fixed strain under the field's forces on their zero-field Born charges, with the symmetry that the field leaves. Gaps are on a finer mesh through Γ. A hybrid's is for the r²SCAN+rVV10 structure, as PBEsol's gap there plus the hybrid's change from it on a coarse mesh. The dielectric-dependent hybrid is PBE0 with its share of exact exchange set to 1 over PBEsol's mean optical permittivity there.", "definitions": "Permittivities are relative and at fixed strain, for one domain with classical ions at 0 K, and have no part from moving walls, hopping defects or carriers. a, b and c are the conventional axes of the ideal anatase structure, as this cell deforms them. Where it shears them, values along a, b and c are along the three perpendicular directions that lie nearest to them. A mean is a third of the trace. A numerical range is for every force constant being 0.1 eV/Å² stiffer or softer, and a permittivity is given as over a value where a direction that carries a dipole is too flat to resolve. The permittivity between two fields is the change in electric displacement over the change in field, each applied to the relaxed cell. An axis's soft mode is the lowest transverse vibration that gives at least a tenth of the ions' permittivity along it, or else the one that gives most. Where several give about a tenth, a slight change in the forces can change which that is. A negative frequency is an imaginary one. A polar distortion is one that allows a polarisation which the ions on their ideal sites wouldn't, and may be only a dopant's off-centring. Shifts are from the nearest ideal sites, less the anions' mean shift. Their polarisation has no part from the electrons, and includes that of the atoms that move around a dopant or vacancy, which isn't ferroelectricity. Space groups hold within 0.012 Å, and coordinations are Hoppe's effective ones. A cell's framework is the bonds of the cations on Ti's sites, up to 1.3 times each one's mean length. The cell counts as its phase while it keeps most of the ideal framework's bonds, gains few others, and keeps roughly its shape, so it may be tilted, distorted, or rebuilt around a dopant.", "known_errors": ["Against measurements, where the first method is judged by marks that were set beforehand. In these checks alone, a cell with any polar distortion counts as having a 1/ε of 0, since none of the measured crystals is ferroelectric.", "1/ε of rutile, anatase, SnO₂ and GeO₂ at room temperature, in r²SCAN+rVV10, PBEsol and the LDA: 7 values are off by a mean 27%, 31% and 21%, or with signs −23%, −31% and −19% (mark 20%). That misses.", "1/ε of rutile, titanates and BaZrO₃ under 50 K, in r²SCAN+rVV10, PBEsol and the LDA: 6 values are off by a mean 32%, 49% and 31%, or with signs −27%, −49% and −2.7% (mark 20%). That misses.", "1/ε between undoped oxides or their axes, in r²SCAN+rVV10, PBEsol and the LDA: 20 changes are off by 23%, 24% and 26% of their mean size (mark 50%); the sign is right in 20, 20 and 20 of 20 (mark 80%). That passes. Scored again afterwards, with each polar cell's own permittivity: 20 changes are off by 24%, 26% and 26% of their mean size; the sign is right in 20, 19 and 20 of 20.", "1/ε with doping or alloying, in rutile, perovskites and MgO, where Al in rutile has only a sign, in r²SCAN+rVV10, PBEsol and the LDA: 7 changes are off by 132%, 122% and 136% of their mean size (mark 50%); the sign is right in 8, 5 and 7 of 10 (mark 80%). That misses. Scored again afterwards, with each polar cell's own permittivity: 7 changes are off by 62%, 72% and 63% of their mean size; the sign is right in 8, 6 and 7 of 10.", "SrTiO₃'s permittivity between ±1 MV/cm at room temperature, from a fit that is probably extrapolated, and which of two directions in rutile a field lowers more, in r²SCAN+rVV10, PBEsol and the LDA: 1 value is off by 39%, 54% and 17%, or with signs 39%, 54% and 17% (mark 30%); the sign is right in 1, 1 and 1 of 1 (mark 100%). That misses.", "Undoped oxides' soft modes at room temperature, in r²SCAN+rVV10, PBEsol and the LDA: 11 values are off by a mean 17%, 27% and 15%, or with signs −14%, −27% and −9% (mark 15%). That misses.", "Undoped oxides' lattice constants at room temperature, in r²SCAN+rVV10, PBEsol and the LDA: 12 values are off by a mean 0.2%, 0.3% and 1.2%, or with signs −0.2%, −0.3% and −1.2% (mark 0.5%). That passes.", "Undoped oxides' optical permittivity, which for the first method is PBEsol's on its structure, in r²SCAN+rVV10, PBEsol and the LDA: 7 values are off by a mean 15%, 16% and 15%, or with signs 15%, 16% and 15% (mark 10%). That misses.", "Undoped oxides' gaps, mostly optical ones, in HSE06, the dielectric-dependent hybrid, r²SCAN+rVV10, PBEsol and the LDA: 18 values are off by a mean 8%, 6%, 29%, 42% and 40%, or with signs −2.6%, 3.0%, −29%, −42% and −40% (mark 10%); 11 changes are off by 38%, 20%, 38%, 48% and 43% of their mean size (mark 50%); the sign is right in 10, 11, 10, 9 and 10 of 11 (mark 80%). That passes.", "A ferroelectric cell's permittivity is that of one frozen domain. So a dopant or strain that makes it more polar can lower it here, and yet raise it at room temperature, by bringing the Curie point nearer. No such permittivity has a check against measurements.", "A finer k-mesh moved a soft mode's force constant by up to 0.1 eV/Å² in rutile, anatase and SrTiO₃, which is about 3% of a permittivity of 100, and 30% of one of 1,000. Equivalent axes can differ by as much. Four cases were repeated whole on finer meshes, which moved their gaps by under 1%.", "In the first 63 repeats in Quantum ESPRESSO, with other potentials, PBEsol's 1/ε differed by a median 3%. Soft crystals differed more: KTaO₃'s permittivity was about 330 here and 2,500 there, and BaO's 109 and 75.", "A doped cell is one arrangement, and not an average over them. So the arrangement, and the cell's shape, can decide the sign of a change, and of a trend with the share.", "The learned potential slightly favours polar forms. Of the first 135 cells that were searched again from another seed, two ended lower, by 1 and 4 meV per formula unit. "], "static_permittivity_along_a_b_c": {"r²SCAN+rVV10": [56.4, 56.4, 24.1], "PBEsol": [65.1, 65.1, 25.5], "LDA": [50.9, 50.9, 23.9]}, "mean_static_permittivity": {"r²SCAN+rVV10": 45.6, "PBEsol": 51.9, "LDA": 41.9}, "optical_permittivity_along_a_b_c": {"PBEsol on the r²SCAN+rVV10 structure": [6.37, 6.37, 5.75], "PBEsol": [6.36, 6.36, 5.74], "LDA": [6.4, 6.4, 5.76]}, "along b (the most polarisable axis in PBEsol)": {"static_permittivity's_numerical_range": {"r²SCAN+rVV10": [55.3, 57.5], "PBEsol": [63.4, 67.0], "LDA": [50.1, 51.8]}, "permittivity_between_fields_of_±1_MV_per_cm": {"r²SCAN+rVV10": 55.3, "PBEsol": 62.7, "LDA": 50.3}, "polarisation_gained_in_each_field_uC_per_cm2": {"r²SCAN+rVV10": [4.74, 4.87], "PBEsol": [5.42, 5.5], "LDA": [4.35, 4.38]}, "energy_stored_in_each_field_J_per_cm3": {"r²SCAN+rVV10": [2.34, 2.41], "PBEsol": [2.67, 2.7], "LDA": [2.16, 2.18]}}, "soft_mode_along_a_b_c_per_cm": {"r²SCAN+rVV10": [259, 259, 332], "PBEsol": [246, 246, 319], "LDA": [254, 254, 337]}, "its_share_of_the_ions'_permittivity": {"r²SCAN+rVV10": [0.19, 0.19, 0.61], "PBEsol": [0.15, 0.15, 0.62], "LDA": [0.12, 0.12, 0.55]}, "the_cell's_lowest_and_highest_optical_vibration_per_cm": {"PBEsol": [69, 844]}, "gap_eV": {"r²SCAN+rVV10": 2.53, "PBEsol": 2.14, "LDA": 2.11, "HSE06": 3.68, "dielectric-dependent hybrid": 3.6}, "dielectric-dependent_hybrid's_share_of_exact_exchange": 0.162, "space_group": {"r²SCAN+rVV10": "C2, whose arrangement is itself polar", "PBEsol": "C2, whose arrangement is itself polar", "LDA": "C2, whose arrangement is itself polar"}, "a_b_c_A": {"r²SCAN+rVV10": [3.782, 3.782, 9.544], "PBEsol": [3.778, 3.778, 9.576], "LDA": [3.749, 3.749, 9.481]}, "angles_deg": {"r²SCAN+rVV10": [90.0, 90.0, 90.0], "PBEsol": [90.0, 90.0, 90.0], "LDA": [90.0, 90.0, 90.0]}, "volume_per_formula_unit_A3": {"r²SCAN+rVV10": 34.13, "PBEsol": 34.17, "LDA": 33.3}, "mean_polar_shift_of_Ti_along_a_b_c_A": {"r²SCAN+rVV10": [0.009, 0.009, 0.0], "PBEsol": [0.008, 0.008, 0.0], "LDA": [0.007, 0.007, 0.0]}, "polarisation_of_the_ions'_shifts_by_formal_charges_uC_per_cm2": {"r²SCAN+rVV10": 2.4, "PBEsol": 2.2, "LDA": 2.2}, "what_explains_them_in_r²SCAN+rVV10": {"by_element": {"Mg": {"mean_bond_A": 1.976, "shortest_bond_A": 1.934, "coordination": 5.8, "largest_shift_A": 0.01, "mean_PBEsol_born_charge_along_a_b_c_e": [2.29, 2.29, 2.6]}, "Ti": {"mean_bond_A": 1.941, "shortest_bond_A": 1.78, "coordination": 5.9, "largest_shift_A": 0.15, "mean_PBEsol_born_charge_along_a_b_c_e": [6.34, 6.34, 5.45]}, "O": {"largest_shift_A": 0.09, "mean_PBEsol_born_charge_along_a_b_c_e": [-3.15, -3.15, -2.7]}, "F": {"largest_shift_A": 0.06, "mean_PBEsol_born_charge_along_a_b_c_e": [-1.43, -1.43, -1.65]}}, "framework's_bonds": {"ideal": 96, "lost": 0, "new": 0}, "valence_edge": {"over_the_mean_potential_at_the_oxygen_cores_eV": 122.33, "elements'_shares": {"O": 0.97}}, "conduction_edge": {"over_the_mean_potential_at_the_oxygen_cores_eV": 124.87, "elements'_shares": {"Ti": 0.98}}}, "changes": {"from": "anatase TiO₂, stress-free", "1000 over the mean static permittivity": {"r²SCAN+rVV10": 0.9, "PBEsol": 0.0, "LDA": 1.5, "methods_agree_on_the_sign": "too close to tell"}, "the permittivity between fields of ±1 MV/cm along the most polarisable axis": {"r²SCAN+rVV10": -2.0, "PBEsol": 0.1, "LDA": -2.8, "methods_agree_on_the_sign": "too close to tell"}, "the gap, in eV": {"r²SCAN+rVV10": -0.02, "PBEsol": 0.0, "LDA": 0.0, "HSE06": -0.01, "dielectric-dependent hybrid": 0.1, "methods_agree_on_the_sign": "too close to tell"}}, "r²SCAN+rVV10_structure": {"cell_A": [[7.564, -0.001, -0.003], [-0.001, 7.564, 0.003], [-0.004, 0.004, 9.544]], "fractional_positions": {"Mg": "0.0002 0.0002 0.0000", "Ti": "0.2540 0.2540 0.5000; 0.9974 0.2448 0.2623; 0.2448 0.9974 0.7377; 0.0003 0.5183 0.0042; 0.2495 0.7447 0.4974; 0.9979 0.7573 0.2501; 0.2490 0.4986 0.7528; 0.5183 0.0003 0.9958; 0.7447 0.2495 0.5026; 0.4986 0.2490 0.2472; 0.7573 0.9979 0.7499; 0.5008 0.5008 0.0000; 0.7487 0.7487 0.5000; 0.4990 0.7514 0.2486; 0.7514 0.4990 0.7514", "O": "0.9989 0.0046 0.2168; 0.2523 0.2508 0.7065; 0.9990 0.2493 0.4596; 0.2493 0.9990 0.5404; 0.2508 0.2523 0.2935; 0.0046 0.9989 0.7832; 0.9983 0.4945 0.2053; 0.2521 0.7470 0.7064; 0.9991 0.7486 0.4585; 0.2496 0.4974 0.9578; 0.2490 0.4991 0.5403; 0.0034 0.7479 0.0448; 0.2491 0.7479 0.2919; 0.9998 0.5008 0.7918; 0.5008 0.9998 0.2082; 0.7479 0.2491 0.7081; 0.4991 0.2490 0.4597; 0.7479 0.0034 0.9552; 0.7486 0.9991 0.5415; 0.4974 0.2496 0.0422; 0.7470 0.2521 0.2936; 0.4945 0.9983 0.7947; 0.4996 0.5003 0.2069; 0.7481 0.7490 0.7081; 0.4992 0.7491 0.4572; 0.7508 0.4974 0.9592; 0.7491 0.4992 0.5428; 0.4974 0.7508 0.0408; 0.7490 0.7481 0.2919; 0.5003 0.4996 0.7931", "F": "0.2513 0.0047 0.9620; 0.0047 0.2513 0.0380"}}, "run_times": ["a search with the learned potential PET-MAD (48 atoms): 211 s on 16 vCPUs (Intel Xeon).", "a search with the learned potential PET-MAD (48 atoms): 213 s on 32 vCPUs (Intel Xeon).", "PBEsol relaxation in VASP, 5 runs (48 atoms): 176 to 419 s each on 32 vCPUs (AMD EPYC, Intel Xeon).", "PBEsol forces on displaced atoms in VASP, 6 runs (48 atoms): 1,764 to 3,825 s each on 32 vCPUs (AMD EPYC, Intel Xeon).", "r²SCAN+rVV10 relaxation in VASP, 2 runs (48 atoms): 618 to 2,647 s each on 32 vCPUs (AMD EPYC, Intel Xeon).", "PBEsol permittivity and Born charges by perturbation theory in VASP, 2 runs (48 atoms): 2,529 to 3,078 s each on 32 vCPUs (AMD EPYC).", "r²SCAN+rVV10 forces on displaced atoms in VASP, 4 runs (48 atoms): 1,615 to 2,953 s each on 32 vCPUs (AMD EPYC, Intel Xeon).", "r²SCAN+rVV10 relaxation under constant forces in VASP, 3 runs (48 atoms): 525 to 1,775 s each on 32 vCPUs (AMD EPYC).", "r²SCAN+rVV10 levels on a fine mesh in VASP (48 atoms): 1,413 s on 32 vCPUs (AMD EPYC).", "PBEsol relaxation under constant forces in VASP, 2 runs (48 atoms): 346 to 398 s each on 32 vCPUs (AMD EPYC, Intel Xeon).", "PBEsol levels on a fine mesh in VASP, 2 runs (48 atoms): 930 to 1,151 s each on 32 vCPUs (AMD EPYC).", "LDA relaxation in VASP (48 atoms): 457 s on 32 vCPUs (AMD EPYC).", "LDA forces on displaced atoms in VASP, 3 runs (48 atoms): 166 to 1,193 s each on 32 vCPUs (AMD EPYC, Intel Xeon).", "LDA permittivity and Born charges by perturbation theory in VASP (48 atoms): 4,392 s on 32 vCPUs (AMD EPYC).", "LDA relaxation under constant forces in VASP, 2 runs (48 atoms): 328 to 333 s each on 32 vCPUs (AMD EPYC).", "LDA levels on a fine mesh in VASP (48 atoms): 845 s on 32 vCPUs (AMD EPYC).", "HSE06 single point in VASP (48 atoms): 2,395 s on 32 vCPUs (AMD EPYC).", "dielectric-dependent hybrid single point in VASP (48 atoms): 1,696 s on 32 vCPUs (AMD EPYC)."]}